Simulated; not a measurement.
{"formula": "Si", "space_group": "Fd-3m", "property": "the elastic constants, and the bulk, shear and Young's moduli", "method": {"name": "small strains, starting from the crystal as relaxed in revPBE+D3", "program": "our DFT code", "run_in": "revPBE+D3", "as_run": ["Our DFT code strained the relaxed crystal, in revPBE+D3."], "in_general": "The cell is strained slightly along each independent direction, its atoms are relaxed, and the elastic constants are read from the stresses, in the ground state's own method and magnetic order. The moduli are Hill's means for a dense polycrystal at 0 K. They say how a perfect crystal gives at first, and nothing of when it yields or breaks. Our DFT code, VASP or ABINIT gives the forces and stresses, and our own scripts fit the constants to them. Outside our DFT code they also relax the atoms, and they correct VASP's stress for its cutoff."}, "notes": ["Our DFT code strained the relaxed crystal, in revPBE+D3."], "caution": "Some of these results are doubtful; see the notes after them.", "structure": {"origin_choice": 2, "cell": {"a": 5.394}, "sites": [["Si", "8a", 0.125, 0.125, 0.125]], "relaxed_in": "revPBE+D3", "starting_structure": "a measured one from the Crystallography Open Database"}, "values": {"bulk_modulus_in_GPa": 94, "shear_modulus_in_GPa": 64, "Young's_modulus_in_GPa": 157}, "notes_on_the_results": {"notes": ["Elastic constants in GPa (atoms relaxed under strains of about 1%): C₁₁ = 158, C₁₂ = 61.9, C₄₄ = 77.9.", "A polycrystal, by Hill's mean: bulk modulus 93.9 GPa, shear modulus 64.1 GPa, Young's modulus 157 GPa, Poisson's ratio 0.22."], "on_the_method": {"caveats": ["D3's coefficients change steeply with this crystal's size, which may have given it a false cell, energy, modulus or magnetic order."]}}, "run_times": {"this_calculation": ["Our DFT code, revPBE+D3 relaxation in a fixed cell for the elastic constants, 2 runs (2 atoms, 11×11×11 k-mesh, 3 steps): 3 s each on 4 vCPUs (Intel Xeon)."]}}